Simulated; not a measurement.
{"formula": "Eu7Au3", "space_group": "P6_3mc", "property": "relaxed structure and formation energy", "method": {"name": "r²SCAN", "program": "our DFT code", "known_error": "On alloys and other crystals with few anions or none in our tests, it missed measured formation enthalpies by 0.05 eV per atom and volumes by 1.5% on average. Its competing phases and elements may have used any of our builds. Put on one zero, their energies agreed within 0.13 meV per atom in nine of ten, but about one magnetic run in fifty ended in another state."}, "notes": ["A learned potential took the relaxation's first steps, and DFT finished it. No distortion of lower symmetry was looked for, except any that an order of spins or orbitals brings, so the crystal may be unstable against one.", "The values with spin–orbit coupling rest on a further run, with no atom moved and the spins started along c. All the others leave it out. In our tests on six compounds, our DFT code and VASP differed by 0.01 eV per atom on average in the coupling's effect on the formation energy.", "The hull is built from a list of measured and predicted phases of these elements, in the same method. Most of those were relaxed by a learned potential and then loosely by DFT, which in a few left the potential's cell as it was.", "In our tests the cohesive energies of 22 transition metals missed by 0.4 eV per atom on average, and a compound carries its elements' errors in proportion.", "The states at the Fermi level are averaged over about 0.1 eV.", "A label such as Eu1 counts that element's sites, in the structure's order.", "The formation energy is relative to distorted bcc Eu (antiferromagnetic in r²SCAN) and fcc Au.", "Our list of phases has no other structure of this formula, so none was compared.", "r²SCAN puts Eu's filled 4f levels too high, which narrows the gap of a compound of divalent Eu or closes it, and its volume can be 5% too small.", "r²SCAN can choose the wrong magnetic order in a metal."], "structure": {"cell": {"a": 10.638, "c": 6.727}, "sites": [["Eu", "2b", "1/3", "2/3", 0], ["Eu", "6c", 0.1264, 0.8736, 0.2036], ["Eu", "6c", 0.4613, 0.5387, 0.4989], ["Au", "6c", 0.1894, 0.8106, 0.7691]], "relaxed_in": "r²SCAN", "before_relaxation": {"source": "a calculated one from the Materials Project", "space_group": "P6_3mc", "cell": {"a": 10.83, "c": 6.811}, "sites": [["Eu", "2b", "1/3", "2/3", 0], ["Eu", "6c", 0.1254, 0.8746, 0.2099], ["Eu", "6c", 0.4601, 0.5399, 0.5057], ["Au", "6c", 0.1889, 0.8111, 0.7702]]}}, "values": {"formation_energy_eV_per_atom": -0.571, "energy_above_hull_meV_per_atom": 7, "cohesive_energy_eV_per_atom": 3.13, "band_gap_eV": 0.0, "states_at_fermi_level_per_eV_per_atom": 1.09, "unenhanced_sommerfeld_coefficient_mJ_per_K2_per_mol_of_atoms": 2.56, "density_g_per_cm3": 8.34, "volume_Å3_per_atom": 32.96, "magnetic_order": "ferromagnetic", "kind_of_order_is_decided_in_this_method": true, "net_moment_μB_per_formula_unit": 52.17, "formation_energy_with_spin_orbit_eV_per_atom": -0.587, "band_gap_with_spin_orbit_eV": 0.0, "states_at_fermi_level_with_spin_orbit_per_eV_per_atom": 1.14, "dimensions_of_bonding": 3, "is_polar": true, "nearest_neighbours_Å": {"Eu–Au": 3.07}, "neighbours": {"Eu1": "3 Au at 3.07 Å and 3 Eu at 3.78 Å", "Eu2": "4 Au (2 at 3.11, 1 at 3.14 and 1 at 3.98 Å) and 11 Eu at 3.88 to 4.09 Å", "Eu3": "4 Au (2 at 3.11 and 2 at 3.70 Å, the nearest two 95° apart) and 5 Eu (2 at 3.65, 1 at 3.78 and 2 at 3.88 Å)", "Au": "9 Eu (6 at 3.07 to 3.14 and 3 at 3.70 to 3.98 Å)"}, "lowest_mixture_of_other_formulas": [{"formula": "Eu5Au2", "space_group": "C2/c", "share_of_atoms": 0.7, "formation_energy_eV_per_atom": -0.553, "structure_is_by_analogy": true}, {"formula": "Eu2Au", "space_group": "Pnma", "share_of_atoms": 0.3, "formation_energy_eV_per_atom": -0.636, "structure_is_by_analogy": true}], "energy_above_that_mixture_meV_per_atom": 7}, "notes_on_the_results": {"notes": ["The relaxed crystal is itself among the listed phases, one from the Materials Project, and the Materials Project or the COD lists a sample in its space group."]}, "run_times": {"relaxation_and_ground_state": ["Our DFT code, r²SCAN single point (20 atoms, 36 k-points, spin-polarised): 1.8 min on 4 vCPUs (AMD EPYC).", "Our DFT code, r²SCAN single point, 14 runs (spin-polarised): from 37 s (20 atoms, 96 k-points, light settings) to 8.8 min (40 atoms, 48 k-points, light settings) on 16 vCPUs (AMD EPYC), summing to 31 min.", "Our DFT code, r²SCAN relaxation, 2 runs (spin-polarised): 82 s (20 atoms, 96 k-points, 4 steps) and 16 min (40 atoms, 30 k-points, 9 steps) on 16 vCPUs (AMD EPYC).", "Our DFT code, r²SCAN single point with band energies (20 atoms, 288 k-points, bands at 68 k-points, spin-polarised): 3.7 min on 16 vCPUs (AMD EPYC).", "Our DFT code, r²SCAN single point with density of states (20 atoms, 45 k-points, 360-point k-mesh for the density of states, spin-polarised): 63 s on 16 vCPUs (AMD EPYC).", "Our DFT code, r²SCAN+SOC single point with density of states (20 atoms, 45 k-points, 360-point k-mesh for the density of states): 3.0 min on 16 vCPUs (AMD EPYC).", "Together these used 15 vCPU-hours."]}}